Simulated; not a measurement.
{"formula": "C12H12F5NO4Ti", "space_group": "P-1", "property": "band gap", "method": {"name": "HSE06, without phonons or spin–orbit coupling, but for the values that name the coupling", "program": "dft", "known_error": "In our tests on crystals of molecules or rare-gas atoms, HSE06's gap was 2 to 4.6 eV narrower than our G₀W₀'s and 3.8 narrower than one measured band gap, though 0.3 above one edge of absorption."}, "values": {"band_gap_eV": 4.12, "gap_type": "direct", "valence_top_at": "Γ", "conduction_bottom_at": "Γ", "least_direct_gap_eV": 4.12, "band_gap_with_spin_orbit_eV": 4.12}, "structure": {"cell": {"a": 7.037, "b": 6.953, "c": 13.775, "alpha": 103.59, "beta": 93.73, "gamma": 100.2}, "sites": [["N", "2i", 0.2253, 0.1121, 0.3425], ["H", "2i", 0.0306, 0.3096, 0.3604], ["H", "2i", 0.0574, 0.9173, 0.6081], ["H", "2i", 0.049, -0.0001, 0.2013], ["H", "2i", 0.0569, 0.3897, 0.5414], ["H", "2i", 0.092, 0.3634, 0.2219], ["H", "2i", 0.1762, 0.1905, 0.5477], ["H", "2i", 0.1636, 0.7912, 0.3187], ["H", "2i", 0.2266, 0.9332, 0.4454], ["H", "2i", 0.2638, 0.2949, 0.1396], ["H", "2i", 0.3016, 0.009, 0.1993], ["H", "2i", 0.4855, 0.183, 0.5945], ["H", "2i", 0.4967, 0.1337, 0.7145], ["Ti", "2i", 0.4918, 0.6491, 0.6128], ["C", "2i", 0.0734, 0.1978, 0.3964], ["C", "2i", 0.1555, 0.2993, 0.5039], ["C", "2i", 0.193, 0.0893, 0.2334], ["C", "2i", 0.2239, 0.3001, 0.2155], ["C", "2i", 0.2109, 0.4326, 0.9184], ["C", "2i", 0.2217, 0.4252, 0.8175], ["C", "2i", 0.2441, 0.6174, 0.9887], ["C", "2i", 0.2584, 0.9252, 0.3683], ["C", "2i", 0.2642, 0.5995, 0.7819], ["C", "2i", 0.2856, 0.793, 0.9564], ["C", "2i", 0.2977, 0.7833, 0.8556], ["C", "2i", 0.4718, 0.9196, 0.3628], ["O", "2i", 0.2639, 0.5913, 0.686], ["O", "2i", 0.3386, 0.4239, 0.5022], ["O", "2i", 0.3728, 0.4252, 0.2874], ["O", "2i", 0.4226, 0.8823, 0.5949], ["F", "2i", 0.164, 0.2627, 0.9485], ["F", "2i", 0.1857, 0.2448, 0.7507], ["F", "2i", 0.2334, 0.627, 0.0864], ["F", "2i", 0.3125, 0.9717, 0.0232], ["F", "2i", 0.34, 0.9558, 0.8269]], "relaxed_in": "r²SCAN+rVV10", "starting_structure": "a measured one from the Crystallography Open Database"}, "ground_state": {"method": "r²SCAN+rVV10", "program": "dft", "energy_above_hull_meV_per_atom": 385, "band_gap_eV": 3.01, "magnetic_order": "none"}, "notes_on_the_results": {"notes": ["Spin–orbit coupling doesn't change the gap in r²SCAN on this structure, and so is taken not to change HSE06's.", "The remaining notes are on the crystal's structure and ground state.", "Its volume ends 5% smaller than in the measured structure from which it began. The calculation leaves out thermal and zero-point expansion."]}, "run_times": {"this_property": ["HSE06 single point with band energies (70 atoms, 12 k-points, bands at 6 k-points): 62 s on 32 vCPUs (Intel Xeon).", "r²SCAN single point, 2 runs (70 atoms): 5 s (18 k-points) and 29 s (72 k-points) on 16 vCPUs.", "r²SCAN single point with band energies, 2 runs (70 atoms, 18 k-points): 7 s (bands at 7 k-points) and 50 s (bands at 72 k-points) on 16 vCPUs.", "r²SCAN+SOC single point with band energies (70 atoms, 18 k-points, with a search for the band edges over many further k-points): 20 s on 16 vCPUs (AMD EPYC).", "Together these used 63 vCPU-minutes.", "Of these, the runs added for a study of the band edges with spin–orbit coupling (methods run: r²SCAN, r²SCAN+SOC) used 30 vCPU-minutes.", "A calculation may also rest on runs that weren't added for it."]}}